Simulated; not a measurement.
{"material": "amorphous Tm₀.₇La₀.₃O₁.₂₉N₀.₁₄ on GaN", "family": "amorphous insulators on GaN and silicon carbide", "design": {"channel": "GaN", "host": "Tm", "guest": "La", "share": 0.3, "nitrogen": 0.1}, "what": "one periodic stack of amorphous Tm₀.₇La₀.₃O₁.₂₉N₀.₁₄ and GaN(0001), with two interfaces", "formula": "Ga120La13Tm30H18N127O63", "method": "Quenched from the melt with the learned potential PET-MAD, and partly relaxed in r²SCAN (our DFT code) with the channel's inner planes held. The barriers use this stack's line-up, HSE06 edges for the channel, and dielectric-dependent PBE0 edges for the vibrating glass. The channel is two mirrored halves, whose backs are capped with hydrogen and face each other across a gap.", "check_against_measurements": {"summary": "Barriers for holes were compared with 18 photoemission values from three groups, mostly of simple oxides on GaN. A change of insulator within one group's values was 0.63 eV off, against 1.03 eV for predicting no change, but among the metal oxides alone it was hardly better than predicting no change. Barriers for electrons failed the same check (1.6 eV off, no better than no change), and oxynitrides, the interface's own dipole and the other properties are unchecked.", "properties": {"barrier for holes": {"bar": "missed, with an error in a change of 0.63 eV, where 0.5 was allowed and predicting no change gives 1.03", "least_change_taken_as_resolved": "0.65 eV"}}, "failed": {"barrier for electrons": "an error in a change of 1.63 eV, against a bar of 0.50 and 1.60 for predicting no change"}}, "known_limit": "Against 12 measured cases on GaN and SiC, ten of this method's conduction edges were within about 0.8 eV, as often high as low. MgO's was about 3 eV too low, and that of an oxide of Al and Ti 1.5 eV too high. So a change in the barrier for electrons between insulators was no better than predicting none. Where our DFT code holds a lanthanide's 4f shell in the core, it uses pslibrary's PAW files with an added f projector. That projector was set by agreement with VASP, so a repeat in VASP isn't wholly independent.", "caveats": ["The learned potential treated Tm as Lu. DFT has Tm with its 4f shell in the core, so the edges leave out any 4f levels.", "By our own rule, a cell is partly crystallised if its cations' strongest Bragg peak is over half a perfect crystal's. Glassy ones have 0.15 to 0.4 of it, and some lie between.", "The hybrid's gaps of these glasses can miss those of real films by about 2 eV either way. Silica's is 9.9 eV against a measured 8.9 (Afanas'ev and Stesmans, 2000), and MgO's barriers on GaN are 2.3 eV for holes and 0.1 for electrons, against a measured 1.2 and 2.8 (Supardan and colleagues, 2019)."], "quench_ps": 13.8, "partly_crystallised": false, "strongest_bragg_peak_of_the_cations": 0.273, "barriers_ev": {"electrons": 1.914, "holes": -0.878}, "r2scan_gap_at_one_k_point_ev": 0.68, "largest_force_left_ev_angstrom": 0.117, "structure_from_learned_potential": {"lattice_angstrom": [[9.567, 5.524, 0.0], [-9.567, 5.524, 0.0], [0.0, 0.0, 48.097]], "sites_fractional": [["Ga", 0.9968, 0.4969, 0.5732], ["Ga", 0.1637, 0.8317, 0.584], ["Ga", 0.0056, 0.0044, 0.5834], ["Ga", 0.1632, 0.3354, 0.5845], ["Ga", 0.333, 0.6652, 0.576], ["Ga", 0.335, 0.169, 0.5891], ["Ga", 0.5002, 0.5019, 0.585], ["Ga", 0.6702, 0.8329, 0.5759], ["Ga", 0.4951, 0.9976, 0.5845], ["Ga", 0.6678, 0.3331, 0.5843], ["Ga", 0.8397, 0.6727, 0.5868], ["Ga", 0.8279, 0.1628, 0.5809], ["N", 0.1669, 0.6652, 0.5683], ["N", 0.3305, 0.0005, 0.5715], ["N", 0.1727, 0.1739, 0.5713], ["N", 0.3326, 0.4985, 0.57], ["N", 0.5008, 0.833, 0.5697], ["N", 0.5005, 0.3347, 0.572], ["N", 0.6686, 0.665, 0.5702], ["N", 0.8357, 0.9993, 0.5685], ["N", 0.6602, 0.1637, 0.5697], ["N", 0.8321, 0.5027, 0.5698], ["N", 0.0015, 0.8355, 0.57], ["N", 0.9967, 0.3295, 0.5684], ["Ga", 0.1672, 0.669, 0.527], ["Ga", 0.3328, 0.0016, 0.5305], ["Ga", 0.1689, 0.1674, 0.5304], ["Ga", 0.3334, 0.4973, 0.5287], ["Ga", 0.5007, 0.8356, 0.5276], ["Ga", 0.4988, 0.3319, 0.5307], ["Ga", 0.667, 0.6641, 0.529], ["Ga", 0.8359, 0.0011, 0.5279], ["Ga", 0.6652, 0.1667, 0.5293], ["Ga", 0.8296, 0.5003, 0.5285], ["Ga", 0.9998, 0.8335, 0.5297], ["Ga", 0.0003, 0.3306, 0.5277], ["N", 0.0, 0.5, 0.516], ["N", 0.1667, 0.8333, 0.516], ["N", 0.0, 0.0, 0.516], ["N", 0.1667, 0.3333, 0.516], ["N", 0.3333, 0.6667, 0.516], ["N", 0.3333, 0.1667, 0.516], ["N", 0.5, 0.5, 0.516], ["N", 0.6667, 0.8333, 0.516], ["N", 0.5, 0.0, 0.516], ["N", 0.6667, 0.3333, 0.516], ["N", 0.8333, 0.6667, 0.516], ["N", 0.8333, 0.1667, 0.516], ["Ga", 0.0, 0.5, 0.4754], ["Ga", 0.1667, 0.8333, 0.4754], ["Ga", 0.0, 0.0, 0.4754], ["Ga", 0.1667, 0.3333, 0.4754], ["Ga", 0.3333, 0.6667, 0.4754], ["Ga", 0.3333, 0.1667, 0.4754], ["Ga", 0.5, 0.5, 0.4754], ["Ga", 0.6667, 0.8333, 0.4754], ["Ga", 0.5, 0.0, 0.4754], ["Ga", 0.6667, 0.3333, 0.4754], ["Ga", 0.8333, 0.6667, 0.4754], ["Ga", 0.8333, 0.1667, 0.4754], ["N", 0.1667, 0.6667, 0.462], ["N", 0.3333, 1.0, 0.462], ["N", 0.1667, 0.1667, 0.462], ["N", 0.3333, 0.5, 0.462], ["N", 0.5, 0.8333, 0.462], ["N", 0.5, 0.3333, 0.462], ["N", 0.6667, 0.6667, 0.462], ["N", 0.8333, 1.0, 0.462], ["N", 0.6667, 0.1667, 0.462], ["N", 0.8333, 0.5, 0.462], ["N", 0.0, 0.8333, 0.462], ["N", 1.0, 0.3333, 0.462], ["Ga", 0.1667, 0.6667, 0.4214], ["Ga", 0.3333, 1.0, 0.4214], ["Ga", 0.1667, 0.1667, 0.4214], ["Ga", 0.3333, 0.5, 0.4214], ["Ga", 0.5, 0.8333, 0.4214], ["Ga", 0.5, 0.3333, 0.4214], ["Ga", 0.6667, 0.6667, 0.4214], ["Ga", 0.8333, 1.0, 0.4214], ["Ga", 0.6667, 0.1667, 0.4214], ["Ga", 0.8333, 0.5, 0.4214], ["Ga", 0.0, 0.8333, 0.4214], ["Ga", 1.0, 0.3333, 0.4214], ["N", 0.0, 0.5, 0.4081], ["N", 0.1667, 0.8333, 0.4081], ["N", 0.0, 0.0, 0.4081], ["N", 0.1667, 0.3333, 0.4081], ["N", 0.3333, 0.6667, 0.4081], ["N", 0.3333, 0.1667, 0.4081], ["N", 0.5, 0.5, 0.4081], ["N", 0.6667, 0.8333, 0.4081], ["N", 0.5, 0.0, 0.4081], ["N", 0.6667, 0.3333, 0.4081], ["N", 0.8333, 0.6667, 0.4081], ["N", 0.8333, 0.1667, 0.4081], ["Ga", 0.0, 0.5, 0.3674], ["Ga", 0.1667, 0.8333, 0.3674], ["Ga", 0.0, 0.0, 0.3674], ["Ga", 0.1667, 0.3333, 0.3674], ["Ga", 0.3333, 0.6667, 0.3674], ["Ga", 0.3333, 0.1667, 0.3674], ["Ga", 0.5, 0.5, 0.3674], ["Ga", 0.6667, 0.8333, 0.3674], ["Ga", 0.5, 0.0, 0.3674], ["Ga", 0.6667, 0.3333, 0.3674], ["Ga", 0.8333, 0.6667, 0.3674], ["Ga", 0.8333, 0.1667, 0.3674], ["N", 0.1667, 0.6667, 0.3541], ["N", 0.3333, 1.0, 0.3541], ["N", 0.1667, 0.1667, 0.3541], ["N", 0.3333, 0.5, 0.3541], ["N", 0.5, 0.8333, 0.3541], ["N", 0.5, 0.3333, 0.3541], ["N", 0.6667, 0.6667, 0.3541], ["N", 0.8333, 1.0, 0.3541], ["N", 0.6667, 0.1667, 0.3541], ["N", 0.8333, 0.5, 0.3541], ["N", 0.0, 0.8333, 0.3541], ["N", 1.0, 0.3333, 0.3541], ["H", 0.3333, 1.0, 0.3328], ["H", 0.1667, 0.1667, 0.3328], ["H", 0.3333, 0.5, 0.3328], ["H", 0.5, 0.8333, 0.3328], ["H", 0.6667, 0.6667, 0.3328], ["H", 0.6667, 0.1667, 0.3328], ["H", 0.8333, 0.5, 0.3328], ["H", 0.0, 0.8333, 0.3328], ["H", 1.0, 0.3333, 0.3328], ["Ga", 0.0014, 0.5045, 0.0082], ["Ga", 0.1691, 0.8422, 0.0002], ["Ga", 0.9964, 0.9919, 0.0022], ["Ga", 0.1716, 0.3362, 0.0075], ["Ga", 0.3248, 0.6658, 0.9977], ["Ga", 0.3273, 0.1738, 0.9949], ["Ga", 0.5047, 0.5114, 0.9972], ["Ga", 0.672, 0.837, 0.9981], ["Ga", 0.5035, 0.0109, 0.9953], ["Ga", 0.6617, 0.3282, 0.0059], ["Ga", 0.8342, 0.6635, 0.9986], ["Ga", 0.8453, 0.1684, 0.9985], ["N", 0.1661, 0.6721, 0.0142], ["N", 0.3376, 0.012, 0.0121], ["N", 0.1636, 0.1658, 0.0142], ["N", 0.3358, 0.5055, 0.0133], ["N", 0.4978, 0.8358, 0.0098], ["N", 0.4985, 0.3382, 0.0113], ["N", 0.6702, 0.6695, 0.0129], ["N", 0.8338, 0.0022, 0.0139], ["N", 0.6764, 0.1684, 0.0128], ["N", 0.8301, 0.4955, 0.0143], ["N", 0.9985, 0.8273, 0.0146], ["N", 0.0039, 0.3379, 0.0142], ["Ga", 0.1696, 0.6702, 0.055], ["Ga", 0.3351, 0.0025, 0.0527], ["Ga", 0.1668, 0.1643, 0.0549], ["Ga", 0.3363, 0.5034, 0.0545], ["Ga", 0.5006, 0.8347, 0.052], ["Ga", 0.497, 0.3336, 0.0535], ["Ga", 0.6674, 0.6677, 0.0532], ["Ga", 0.8326, 0.9994, 0.0541], ["Ga", 0.6672, 0.1644, 0.054], ["Ga", 0.8319, 0.501, 0.0557], ["Ga", 0.9999, 0.8319, 0.0544], ["Ga", 0.9987, 0.3316, 0.0558], ["N", 0.0, 0.5, 0.0673], ["N", 0.1667, 0.8333, 0.0673], ["N", 0.0, 0.0, 0.0673], ["N", 0.1667, 0.3333, 0.0673], ["N", 0.3333, 0.6667, 0.0673], ["N", 0.3333, 0.1667, 0.0673], ["N", 0.5, 0.5, 0.0673], ["N", 0.6667, 0.8333, 0.0673], ["N", 0.5, 0.0, 0.0673], ["N", 0.6667, 0.3333, 0.0673], ["N", 0.8333, 0.6667, 0.0673], ["N", 0.8333, 0.1667, 0.0673], ["Ga", 0.0, 0.5, 0.108], ["Ga", 0.1667, 0.8333, 0.108], ["Ga", 0.0, 0.0, 0.108], ["Ga", 0.1667, 0.3333, 0.108], ["Ga", 0.3333, 0.6667, 0.108], ["Ga", 0.3333, 0.1667, 0.108], ["Ga", 0.5, 0.5, 0.108], ["Ga", 0.6667, 0.8333, 0.108], ["Ga", 0.5, 0.0, 0.108], ["Ga", 0.6667, 0.3333, 0.108], ["Ga", 0.8333, 0.6667, 0.108], ["Ga", 0.8333, 0.1667, 0.108], ["N", 0.1667, 0.6667, 0.1213], ["N", 0.3333, 1.0, 0.1213], ["N", 0.1667, 0.1667, 0.1213], ["N", 0.3333, 0.5, 0.1213], ["N", 0.5, 0.8333, 0.1213], ["N", 0.5, 0.3333, 0.1213], ["N", 0.6667, 0.6667, 0.1213], ["N", 0.8333, 1.0, 0.1213], ["N", 0.6667, 0.1667, 0.1213], ["N", 0.8333, 0.5, 0.1213], ["N", 0.0, 0.8333, 0.1213], ["N", 1.0, 0.3333, 0.1213], ["Ga", 0.1667, 0.6667, 0.162], ["Ga", 0.3333, 1.0, 0.162], ["Ga", 0.1667, 0.1667, 0.162], ["Ga", 0.3333, 0.5, 0.162], ["Ga", 0.5, 0.8333, 0.162], ["Ga", 0.5, 0.3333, 0.162], ["Ga", 0.6667, 0.6667, 0.162], ["Ga", 0.8333, 1.0, 0.162], ["Ga", 0.6667, 0.1667, 0.162], ["Ga", 0.8333, 0.5, 0.162], ["Ga", 0.0, 0.8333, 0.162], ["Ga", 1.0, 0.3333, 0.162], ["N", 0.0, 0.5, 0.1753], ["N", 0.1667, 0.8333, 0.1753], ["N", 0.0, 0.0, 0.1753], ["N", 0.1667, 0.3333, 0.1753], ["N", 0.3333, 0.6667, 0.1753], ["N", 0.3333, 0.1667, 0.1753], ["N", 0.5, 0.5, 0.1753], ["N", 0.6667, 0.8333, 0.1753], ["N", 0.5, 0.0, 0.1753], ["N", 0.6667, 0.3333, 0.1753], ["N", 0.8333, 0.6667, 0.1753], ["N", 0.8333, 0.1667, 0.1753], ["Ga", 0.0, 0.5, 0.216], ["Ga", 0.1667, 0.8333, 0.216], ["Ga", 0.0, 0.0, 0.216], ["Ga", 0.1667, 0.3333, 0.216], ["Ga", 0.3333, 0.6667, 0.216], ["Ga", 0.3333, 0.1667, 0.216], ["Ga", 0.5, 0.5, 0.216], ["Ga", 0.6667, 0.8333, 0.216], ["Ga", 0.5, 0.0, 0.216], ["Ga", 0.6667, 0.3333, 0.216], ["Ga", 0.8333, 0.6667, 0.216], ["Ga", 0.8333, 0.1667, 0.216], ["N", 0.1667, 0.6667, 0.2293], ["N", 0.3333, 1.0, 0.2293], ["N", 0.1667, 0.1667, 0.2293], ["N", 0.3333, 0.5, 0.2293], ["N", 0.5, 0.8333, 0.2293], ["N", 0.5, 0.3333, 0.2293], ["N", 0.6667, 0.6667, 0.2293], ["N", 0.8333, 1.0, 0.2293], ["N", 0.6667, 0.1667, 0.2293], ["N", 0.8333, 0.5, 0.2293], ["N", 0.0, 0.8333, 0.2293], ["N", 1.0, 0.3333, 0.2293], ["H", 0.3333, 1.0, 0.2505], ["H", 0.1667, 0.1667, 0.2505], ["H", 0.3333, 0.5, 0.2505], ["H", 0.5, 0.8333, 0.2505], ["H", 0.6667, 0.6667, 0.2505], ["H", 0.6667, 0.1667, 0.2505], ["H", 0.8333, 0.5, 0.2505], ["H", 0.0, 0.8333, 0.2505], ["H", 1.0, 0.3333, 0.2505], ["O", 0.91, 0.198, 0.9616], ["O", 0.3541, 0.8337, 0.8444], ["Tm", 0.775, 0.2151, 0.8492], ["La", 0.3138, 0.4692, 0.6568], ["O", 0.7278, 0.2422, 0.8066], ["N", 0.253, 0.6537, 0.6618], ["Tm", 0.3077, 0.8673, 0.6502], ["Tm", 0.5611, 0.5681, 0.8786], ["Tm", 0.0813, 0.9446, 0.8828], ["La", 0.4516, 0.0466, 0.7265], ["La", 0.1788, 0.4383, 0.8769], ["O", 0.749, 0.6522, 0.7944], ["Tm", 0.5898, 0.6005, 0.7136], ["O", 0.9001, 0.3069, 0.665], ["O", 0.4845, 0.9628, 0.6219], ["N", 0.2924, 0.1954, 0.957], ["O", 0.4851, 0.5067, 0.7504], ["O", 0.4865, 0.7213, 0.7104], ["O", 0.2728, 0.6391, 0.9609], ["Tm", 0.3886, 0.3861, 0.9306], ["O", 0.4887, 0.5423, 0.9607], ["Tm", 0.7626, 0.919, 0.8803], ["O", 0.3916, 0.42, 0.851], ["O", 0.4663, 0.3109, 0.8029], ["La", 0.9049, 0.3668, 0.7139], ["La", 0.662, 0.5045, 0.6492], ["La", 0.8682, 0.5514, 0.888], ["O", 0.1854, 0.851, 0.9627], ["O", 0.8747, 0.0286, 0.784], ["O", 0.6255, 0.9666, 0.9054], ["O", 0.0766, 0.6531, 0.8019], ["N", 0.8453, 0.6756, 0.6251], ["O", 0.3348, 0.8388, 0.9144], ["Tm", 0.2635, 0.6477, 0.7085], ["Tm", 0.1376, 0.1913, 0.722], ["La", 0.7595, 0.9368, 0.7082], ["O", 0.3066, 0.9549, 0.7873], ["O", 0.0114, 0.0248, 0.6207], ["O", 0.1851, 0.2979, 0.9101], ["Tm", 0.2957, 0.1361, 0.67], ["Tm", 0.1509, 0.4286, 0.7629], ["La", 0.0221, 0.5484, 0.6456], ["N", 0.1847, 0.2515, 0.7662], ["O", 0.0626, 0.5359, 0.9], ["O", 0.6604, 0.9983, 0.8513], ["O", 0.0095, 0.7691, 0.9129], ["O", 0.9923, 0.2721, 0.8446], ["N", 0.1374, 0.413, 0.717], ["Tm", 0.5403, 0.5205, 0.8161], ["Tm", 0.7695, 0.1351, 0.7725], ["O", 0.1541, 0.7738, 0.6196], ["O", 0.4849, 0.4492, 0.6817], ["Tm", 0.5235, 0.8289, 0.824], ["O", 0.5661, 0.9287, 0.7825], ["O", 0.5435, 0.2079, 0.7592], ["O", 0.8404, 0.6311, 0.962], ["O", 0.3217, 0.1702, 0.7183], ["Tm", 0.0144, 0.7829, 0.708], ["Tm", 0.0614, 0.1498, 0.9416], ["O", 0.7183, 0.732, 0.9028], ["Tm", 0.3991, 0.2977, 0.7603], ["O", 0.7124, 0.5386, 0.849], ["O", 0.9812, 0.969, 0.7242], ["N", 0.9306, 0.367, 0.7625], ["Tm", 0.8867, 0.845, 0.7679], ["Tm", 0.4047, 0.2336, 0.8655], ["La", 0.8557, 0.4927, 0.7902], ["O", 0.8166, 0.1416, 0.6177], ["O", 0.3494, 0.172, 0.627], ["O", 0.5221, 0.3808, 0.8997], ["Tm", 0.1772, 0.8543, 0.8263], ["Tm", 0.8571, 0.8019, 0.9392], ["Tm", 0.93, 0.8613, 0.6505], ["O", 0.7769, 0.3002, 0.889], ["O", 0.951, 0.0025, 0.9097], ["O", 0.4018, 0.5721, 0.9028], ["Tm", 0.8442, 0.7575, 0.8335], ["O", 0.6361, 0.739, 0.8462], ["O", 0.1409, 0.3695, 0.6211], ["O", 0.4932, 0.5226, 0.6226], ["O", 0.9782, 0.5864, 0.6897], ["O", 0.2804, 0.6542, 0.7551], ["O", 0.7904, 0.7128, 0.6869], ["O", 0.2298, 0.8237, 0.7204], ["O", 0.837, 0.9867, 0.6648], ["Tm", 0.3339, 0.0274, 0.9401], ["O", 0.702, 0.7766, 0.7434], ["O", 0.7189, 0.1115, 0.7261], ["O", 0.2162, 0.0623, 0.845], ["O", 0.6944, 0.3394, 0.6224], ["O", 0.5251, 0.1511, 0.8495], ["La", 0.6631, 0.148, 0.6479], ["O", 0.1331, 0.9158, 0.6698], ["Tm", 0.177, 0.769, 0.7656], ["Tm", 0.4552, 0.967, 0.8787], ["La", 0.7302, 0.1699, 0.9307], ["O", 0.3178, 0.0609, 0.8958], ["O", 0.0099, 0.7541, 0.8569], ["La", 0.4904, 0.7525, 0.9357], ["Tm", 0.9864, 0.1798, 0.6454], ["O", 0.0165, 0.8893, 0.804], ["O", 0.4495, 0.0591, 0.6766], ["O", 0.929, 0.9574, 0.8534], ["O", 0.4462, 0.6347, 0.8014], ["O", 0.1617, 0.2231, 0.6738], ["O", 0.6986, 0.8465, 0.9604], ["La", 0.065, 0.1246, 0.8161], ["Tm", 0.1486, 0.6937, 0.9326], ["N", 0.5326, 0.073, 0.9581], ["Tm", 0.4994, 0.1383, 0.8035], ["Tm", 0.5004, 0.7212, 0.7619], ["O", 0.9975, 0.9701, 0.9651], ["O", 0.9679, 0.7104, 0.7503]]}, "structure_after_r2scan": {"lattice_angstrom": [[9.567, 5.524, 0.0], [-9.567, 5.524, 0.0], [0.0, 0.0, 48.097]], "sites_fractional": [["Ga", 0.9971, 0.4967, 0.5745], ["Ga", 0.1637, 0.8357, 0.5849], ["Ga", 0.0084, 0.0077, 0.5818], ["Ga", 0.1646, 0.3359, 0.5856], ["Ga", 0.3347, 0.666, 0.5787], ["Ga", 0.3374, 0.1694, 0.5898], ["Ga", 0.5011, 0.5027, 0.5859], ["Ga", 0.6717, 0.8342, 0.5774], ["Ga", 0.4942, 0.9973, 0.585], ["Ga", 0.6702, 0.3367, 0.5846], ["Ga", 0.8394, 0.6741, 0.5861], ["Ga", 0.8272, 0.16, 0.5825], ["N", 0.1678, 0.667, 0.57], ["N", 0.331, 0.0008, 0.5713], ["N", 0.1774, 0.178, 0.5707], ["N", 0.3332, 0.4997, 0.5704], ["N", 0.5017, 0.8334, 0.57], ["N", 0.5024, 0.3365, 0.5721], ["N", 0.6672, 0.6656, 0.57], ["N", 0.8363, 0.9996, 0.5682], ["N", 0.6614, 0.1647, 0.5704], ["N", 0.834, 0.5039, 0.5693], ["N", 0.0027, 0.8373, 0.5692], ["N", 0.996, 0.3285, 0.5692], ["Ga", 0.1678, 0.6694, 0.5282], ["Ga", 0.3327, 0.0017, 0.5308], ["Ga", 0.1703, 0.1689, 0.5305], ["Ga", 0.3336, 0.4979, 0.5295], ["Ga", 0.5006, 0.8352, 0.5284], ["Ga", 0.4989, 0.3323, 0.5312], ["Ga", 0.6666, 0.6645, 0.5294], ["Ga", 0.8353, 0.0008, 0.5282], ["Ga", 0.6653, 0.1668, 0.53], ["Ga", 0.8302, 0.5004, 0.5288], ["Ga", 0.0001, 0.8336, 0.5296], ["Ga", 0.0, 0.3302, 0.5285], ["N", 0.0, 0.5, 0.516], ["N", 0.1667, 0.8333, 0.516], ["N", 0.0, 0.0, 0.516], ["N", 0.1667, 0.3333, 0.516], ["N", 0.3333, 0.6667, 0.516], ["N", 0.3333, 0.1667, 0.516], ["N", 0.5, 0.5, 0.516], ["N", 0.6667, 0.8333, 0.516], ["N", 0.5, 0.0, 0.516], ["N", 0.6667, 0.3333, 0.516], ["N", 0.8333, 0.6667, 0.516], ["N", 0.8333, 0.1667, 0.516], ["Ga", 0.0, 0.5, 0.4754], ["Ga", 0.1667, 0.8333, 0.4754], ["Ga", 0.0, 0.0, 0.4754], ["Ga", 0.1667, 0.3333, 0.4754], ["Ga", 0.3333, 0.6667, 0.4754], ["Ga", 0.3333, 0.1667, 0.4754], ["Ga", 0.5, 0.5, 0.4754], ["Ga", 0.6667, 0.8333, 0.4754], ["Ga", 0.5, 0.0, 0.4754], ["Ga", 0.6667, 0.3333, 0.4754], ["Ga", 0.8333, 0.6667, 0.4754], ["Ga", 0.8333, 0.1667, 0.4754], ["N", 0.1667, 0.6667, 0.462], ["N", 0.3333, 1.0, 0.462], ["N", 0.1667, 0.1667, 0.462], ["N", 0.3333, 0.5, 0.462], ["N", 0.5, 0.8333, 0.462], ["N", 0.5, 0.3333, 0.462], ["N", 0.6667, 0.6667, 0.462], ["N", 0.8333, 1.0, 0.462], ["N", 0.6667, 0.1667, 0.462], ["N", 0.8333, 0.5, 0.462], ["N", 0.0, 0.8333, 0.462], ["N", 1.0, 0.3333, 0.462], ["Ga", 0.1667, 0.6667, 0.4214], ["Ga", 0.3333, 1.0, 0.4214], ["Ga", 0.1667, 0.1667, 0.4214], ["Ga", 0.3333, 0.5, 0.4214], ["Ga", 0.5, 0.8333, 0.4214], ["Ga", 0.5, 0.3333, 0.4214], ["Ga", 0.6667, 0.6667, 0.4214], ["Ga", 0.8333, 1.0, 0.4214], ["Ga", 0.6667, 0.1667, 0.4214], ["Ga", 0.8333, 0.5, 0.4214], ["Ga", 0.0, 0.8333, 0.4214], ["Ga", 1.0, 0.3333, 0.4214], ["N", 0.0, 0.5, 0.4081], ["N", 0.1667, 0.8333, 0.4081], ["N", 0.0, 0.0, 0.4081], ["N", 0.1667, 0.3333, 0.4081], ["N", 0.3333, 0.6667, 0.4081], ["N", 0.3333, 0.1667, 0.4081], ["N", 0.5, 0.5, 0.4081], ["N", 0.6667, 0.8333, 0.4081], ["N", 0.5, 0.0, 0.4081], ["N", 0.6667, 0.3333, 0.4081], ["N", 0.8333, 0.6667, 0.4081], ["N", 0.8333, 0.1667, 0.4081], ["Ga", 0.0, 0.5, 0.3674], ["Ga", 0.1667, 0.8333, 0.3674], ["Ga", 0.0, 0.0, 0.3674], ["Ga", 0.1667, 0.3333, 0.3674], ["Ga", 0.3333, 0.6667, 0.3674], ["Ga", 0.3333, 0.1667, 0.3674], ["Ga", 0.5, 0.5, 0.3674], ["Ga", 0.6667, 0.8333, 0.3674], ["Ga", 0.5, 0.0, 0.3674], ["Ga", 0.6667, 0.3333, 0.3674], ["Ga", 0.8333, 0.6667, 0.3674], ["Ga", 0.8333, 0.1667, 0.3674], ["N", 0.1667, 0.6667, 0.3541], ["N", 0.3333, 1.0, 0.3541], ["N", 0.1667, 0.1667, 0.3541], ["N", 0.3333, 0.5, 0.3541], ["N", 0.5, 0.8333, 0.3541], ["N", 0.5, 0.3333, 0.3541], ["N", 0.6667, 0.6667, 0.3541], ["N", 0.8333, 1.0, 0.3541], ["N", 0.6667, 0.1667, 0.3541], ["N", 0.8333, 0.5, 0.3541], ["N", 0.0, 0.8333, 0.3541], ["N", 1.0, 0.3333, 0.3541], ["H", 0.3333, 1.0, 0.3328], ["H", 0.1667, 0.1667, 0.3328], ["H", 0.3333, 0.5, 0.3328], ["H", 0.5, 0.8333, 0.3328], ["H", 0.6667, 0.6667, 0.3328], ["H", 0.6667, 0.1667, 0.3328], ["H", 0.8333, 0.5, 0.3328], ["H", 0.0, 0.8333, 0.3328], ["H", 1.0, 0.3333, 0.3328], ["Ga", 0.9961, 0.5007, 0.007], ["Ga", 0.1687, 0.8407, 0.0001], ["Ga", 0.9946, 0.9879, 0.0024], ["Ga", 0.171, 0.3343, 0.0066], ["Ga", 0.3238, 0.6636, 0.9977], ["Ga", 0.3242, 0.1732, 0.9956], ["Ga", 0.5034, 0.5063, 0.9973], ["Ga", 0.671, 0.834, 0.9987], ["Ga", 0.5058, 0.0163, 0.9978], ["Ga", 0.6447, 0.3023, 0.9968], ["Ga", 0.8313, 0.6549, 0.9988], ["Ga", 0.8435, 0.1657, 0.9995], ["N", 0.1635, 0.6687, 0.0138], ["N", 0.3355, 0.0098, 0.0129], ["N", 0.1599, 0.1628, 0.0146], ["N", 0.3352, 0.5039, 0.0134], ["N", 0.4966, 0.8359, 0.0097], ["N", 0.497, 0.3342, 0.0112], ["N", 0.6693, 0.6665, 0.013], ["N", 0.8334, 0.9989, 0.0142], ["N", 0.6785, 0.164, 0.0147], ["N", 0.82, 0.4819, 0.0127], ["N", 0.997, 0.8228, 0.0146], ["N", 0.0042, 0.3367, 0.0142], ["Ga", 0.1684, 0.6693, 0.0544], ["Ga", 0.3344, 0.0024, 0.0529], ["Ga", 0.1668, 0.1643, 0.0548], ["Ga", 0.3361, 0.5027, 0.0541], ["Ga", 0.5002, 0.8352, 0.0519], ["Ga", 0.4995, 0.3333, 0.0523], ["Ga", 0.6672, 0.6669, 0.0531], ["Ga", 0.8326, 0.9996, 0.054], ["Ga", 0.668, 0.1666, 0.0541], ["Ga", 0.8285, 0.4974, 0.0538], ["Ga", 0.9996, 0.831, 0.0541], ["Ga", 0.9989, 0.332, 0.0554], ["N", 0.0, 0.5, 0.0673], ["N", 0.1667, 0.8333, 0.0673], ["N", 0.0, 0.0, 0.0673], ["N", 0.1667, 0.3333, 0.0673], ["N", 0.3333, 0.6667, 0.0673], ["N", 0.3333, 0.1667, 0.0673], ["N", 0.5, 0.5, 0.0673], ["N", 0.6667, 0.8333, 0.0673], ["N", 0.5, 0.0, 0.0673], ["N", 0.6667, 0.3333, 0.0673], ["N", 0.8333, 0.6667, 0.0673], ["N", 0.8333, 0.1667, 0.0673], ["Ga", 0.0, 0.5, 0.108], ["Ga", 0.1667, 0.8333, 0.108], ["Ga", 0.0, 0.0, 0.108], ["Ga", 0.1667, 0.3333, 0.108], ["Ga", 0.3333, 0.6667, 0.108], ["Ga", 0.3333, 0.1667, 0.108], ["Ga", 0.5, 0.5, 0.108], ["Ga", 0.6667, 0.8333, 0.108], ["Ga", 0.5, 0.0, 0.108], ["Ga", 0.6667, 0.3333, 0.108], ["Ga", 0.8333, 0.6667, 0.108], ["Ga", 0.8333, 0.1667, 0.108], ["N", 0.1667, 0.6667, 0.1213], ["N", 0.3333, 1.0, 0.1213], ["N", 0.1667, 0.1667, 0.1213], ["N", 0.3333, 0.5, 0.1213], ["N", 0.5, 0.8333, 0.1213], ["N", 0.5, 0.3333, 0.1213], ["N", 0.6667, 0.6667, 0.1213], ["N", 0.8333, 1.0, 0.1213], ["N", 0.6667, 0.1667, 0.1213], ["N", 0.8333, 0.5, 0.1213], ["N", 0.0, 0.8333, 0.1213], ["N", 1.0, 0.3333, 0.1213], ["Ga", 0.1667, 0.6667, 0.162], ["Ga", 0.3333, 1.0, 0.162], ["Ga", 0.1667, 0.1667, 0.162], ["Ga", 0.3333, 0.5, 0.162], ["Ga", 0.5, 0.8333, 0.162], ["Ga", 0.5, 0.3333, 0.162], ["Ga", 0.6667, 0.6667, 0.162], ["Ga", 0.8333, 1.0, 0.162], ["Ga", 0.6667, 0.1667, 0.162], ["Ga", 0.8333, 0.5, 0.162], ["Ga", 0.0, 0.8333, 0.162], ["Ga", 1.0, 0.3333, 0.162], ["N", 0.0, 0.5, 0.1753], ["N", 0.1667, 0.8333, 0.1753], ["N", 0.0, 0.0, 0.1753], ["N", 0.1667, 0.3333, 0.1753], ["N", 0.3333, 0.6667, 0.1753], ["N", 0.3333, 0.1667, 0.1753], ["N", 0.5, 0.5, 0.1753], ["N", 0.6667, 0.8333, 0.1753], ["N", 0.5, 0.0, 0.1753], ["N", 0.6667, 0.3333, 0.1753], ["N", 0.8333, 0.6667, 0.1753], ["N", 0.8333, 0.1667, 0.1753], ["Ga", 0.0, 0.5, 0.216], ["Ga", 0.1667, 0.8333, 0.216], ["Ga", 0.0, 0.0, 0.216], ["Ga", 0.1667, 0.3333, 0.216], ["Ga", 0.3333, 0.6667, 0.216], ["Ga", 0.3333, 0.1667, 0.216], ["Ga", 0.5, 0.5, 0.216], ["Ga", 0.6667, 0.8333, 0.216], ["Ga", 0.5, 0.0, 0.216], ["Ga", 0.6667, 0.3333, 0.216], ["Ga", 0.8333, 0.6667, 0.216], ["Ga", 0.8333, 0.1667, 0.216], ["N", 0.1667, 0.6667, 0.2293], ["N", 0.3333, 1.0, 0.2293], ["N", 0.1667, 0.1667, 0.2293], ["N", 0.3333, 0.5, 0.2293], ["N", 0.5, 0.8333, 0.2293], ["N", 0.5, 0.3333, 0.2293], ["N", 0.6667, 0.6667, 0.2293], ["N", 0.8333, 1.0, 0.2293], ["N", 0.6667, 0.1667, 0.2293], ["N", 0.8333, 0.5, 0.2293], ["N", 0.0, 0.8333, 0.2293], ["N", 1.0, 0.3333, 0.2293], ["H", 0.3333, 1.0, 0.2505], ["H", 0.1667, 0.1667, 0.2505], ["H", 0.3333, 0.5, 0.2505], ["H", 0.5, 0.8333, 0.2505], ["H", 0.6667, 0.6667, 0.2505], ["H", 0.6667, 0.1667, 0.2505], ["H", 0.8333, 0.5, 0.2505], ["H", 0.0, 0.8333, 0.2505], ["H", 1.0, 0.3333, 0.2505], ["O", 0.9071, 0.1976, 0.9623], ["O", 0.3605, 0.842, 0.8437], ["Tm", 0.7757, 0.2111, 0.8487], ["La", 0.3245, 0.4723, 0.6589], ["O", 0.7225, 0.225, 0.8061], ["N", 0.2508, 0.6511, 0.6597], ["Tm", 0.3061, 0.8727, 0.6522], ["Tm", 0.561, 0.5634, 0.8784], ["Tm", 0.0822, 0.9409, 0.8827], ["La", 0.4497, 0.0304, 0.728], ["La", 0.1767, 0.426, 0.8759], ["O", 0.7382, 0.6371, 0.7939], ["Tm", 0.5714, 0.5566, 0.7161], ["O", 0.8938, 0.2953, 0.6637], ["O", 0.4794, 0.9598, 0.622], ["N", 0.2813, 0.1936, 0.958], ["O", 0.4721, 0.4823, 0.7552], ["O", 0.4537, 0.6502, 0.7041], ["O", 0.2759, 0.6393, 0.9609], ["Tm", 0.384, 0.382, 0.93], ["O", 0.4882, 0.537, 0.9608], ["Tm", 0.7637, 0.9189, 0.8811], ["O", 0.3879, 0.4182, 0.851], ["O", 0.4491, 0.2858, 0.8056], ["La", 0.8897, 0.3426, 0.7136], ["La", 0.6759, 0.5178, 0.6502], ["La", 0.8814, 0.5523, 0.8868], ["O", 0.2013, 0.8634, 0.963], ["O", 0.8546, 0.9997, 0.7865], ["O", 0.6356, 0.9844, 0.9077], ["O", 0.0692, 0.6351, 0.8017], ["N", 0.8441, 0.683, 0.6237], ["O", 0.3535, 0.8554, 0.9172], ["Tm", 0.239, 0.623, 0.7076], ["Tm", 0.1213, 0.1665, 0.7214], ["La", 0.7452, 0.8973, 0.7039], ["O", 0.2995, 0.9426, 0.7865], ["O", 0.0328, 0.0415, 0.6184], ["O", 0.1799, 0.2852, 0.9093], ["Tm", 0.3287, 0.1648, 0.6728], ["Tm", 0.1376, 0.4079, 0.7625], ["La", 0.0245, 0.537, 0.6457], ["N", 0.164, 0.225, 0.7659], ["O", 0.0802, 0.5471, 0.899], ["O", 0.658, 0.9945, 0.8527], ["O", 0.0101, 0.7658, 0.9132], ["O", 0.9931, 0.2617, 0.8441], ["N", 0.1179, 0.3892, 0.7165], ["Tm", 0.5315, 0.5046, 0.8146], ["Tm", 0.7581, 0.1114, 0.7717], ["O", 0.1437, 0.8023, 0.6219], ["O", 0.4808, 0.4021, 0.6812], ["Tm", 0.527, 0.8248, 0.8244], ["O", 0.5533, 0.9132, 0.782], ["O", 0.5387, 0.1916, 0.7603], ["O", 0.8467, 0.6283, 0.9622], ["O", 0.3157, 0.1581, 0.7201], ["Tm", 0.0087, 0.7708, 0.708], ["Tm", 0.0561, 0.1433, 0.9417], ["O", 0.6973, 0.7326, 0.9056], ["Tm", 0.3788, 0.2673, 0.7626], ["O", 0.709, 0.5316, 0.8494], ["O", 0.9635, 0.9423, 0.7248], ["N", 0.9168, 0.3462, 0.7615], ["Tm", 0.8722, 0.8257, 0.7671], ["Tm", 0.4014, 0.2298, 0.8638], ["La", 0.8481, 0.476, 0.7885], ["O", 0.8093, 0.1183, 0.6186], ["O", 0.3618, 0.169, 0.6271], ["O", 0.517, 0.3724, 0.8996], ["Tm", 0.1729, 0.8437, 0.8256], ["Tm", 0.8538, 0.7963, 0.9391], ["Tm", 0.9819, 0.877, 0.6453], ["O", 0.7956, 0.3052, 0.8891], ["O", 0.9484, 0.9916, 0.9101], ["O", 0.3957, 0.5606, 0.903], ["Tm", 0.8387, 0.7475, 0.8328], ["O", 0.6381, 0.7372, 0.8473], ["O", 0.1416, 0.3718, 0.6219], ["O", 0.4962, 0.5266, 0.6232], ["O", 0.9904, 0.5758, 0.69], ["O", 0.2716, 0.6357, 0.7535], ["O", 0.7742, 0.6763, 0.6899], ["O", 0.2265, 0.8112, 0.7205], ["O", 0.8786, 0.977, 0.6659], ["Tm", 0.3443, 0.0442, 0.9407], ["O", 0.6801, 0.7512, 0.7417], ["O", 0.7115, 0.0787, 0.7248], ["O", 0.2155, 0.0494, 0.8441], ["O", 0.7096, 0.3519, 0.622], ["O", 0.5333, 0.154, 0.8509], ["La", 0.6594, 0.1527, 0.6466], ["O", 0.1534, 0.9246, 0.673], ["Tm", 0.1689, 0.7533, 0.7652], ["Tm", 0.4611, 0.971, 0.8789], ["La", 0.7391, 0.1877, 0.9308], ["O", 0.3177, 0.0619, 0.896], ["O", 0.0091, 0.7484, 0.8565], ["La", 0.4961, 0.7443, 0.9346], ["Tm", 0.9915, 0.1771, 0.6465], ["O", 0.0102, 0.872, 0.8028], ["O", 0.4629, 0.0617, 0.6777], ["O", 0.9276, 0.9478, 0.854], ["O", 0.441, 0.6272, 0.8029], ["O", 0.1737, 0.2274, 0.6733], ["O", 0.6957, 0.8423, 0.9613], ["La", 0.058, 0.1081, 0.8152], ["Tm", 0.1602, 0.7031, 0.9323], ["N", 0.5539, 0.1469, 0.9651], ["Tm", 0.4929, 0.1186, 0.8048], ["Tm", 0.4856, 0.6999, 0.7628], ["O", 0.9905, 0.9629, 0.9655], ["O", 0.96, 0.6929, 0.7496]]}, "definitions": "The barrier for holes is the channel's valence edge less the insulator's, and that for electrons is the insulator's conduction edge less the channel's. By our own rule, the glass's valence edge passes over one filled level for every 20 anions, which in oxides usually puts it 0.2 to 0.7 eV under the highest, and with nitrogen can put it further. Its conduction edge passes over up to as many empty levels that are spread over fewer than ten atoms.", "run_times": ["r²SCAN and HSE06 on the channel's crystal in our DFT code (4 atoms): 11 s on 16 vCPUs (Intel Xeon).", "melt, quench and vibrations of the glass with PET-MAD, 6 runs (97 atoms): 993 to 2,987 s each on 4 vCPUs (AMD EPYC, Intel Xeon).", "r²SCAN relaxation of the glass in our DFT code, 6 runs (97 atoms): 182 to 923 s each on 16 vCPUs (AMD EPYC, Intel Xeon).", "levels of the glass in our DFT code, once with HSE06 and twice with dielectric-dependent PBE0, 6 runs (97 atoms): 268 to 730 s each on 16 vCPUs (AMD EPYC, Intel Xeon).", "melt and quench of the insulator on the channel with PET-MAD, 10 runs (281 atoms): 1,071 to 1,629 s each on 16 vCPUs (AMD EPYC).", "r²SCAN relaxation of the stack in our DFT code, 10 runs (371 atoms): 504 to 968 s each on 16 vCPUs (AMD EPYC, Intel Xeon)."]}